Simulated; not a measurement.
{"formula": "In2GaAs3", "space_group": "I-4m2", "property": "infrared spectrum", "method": {"name": "r²SCAN+rVV10, from the harmonic vibrations at Γ and the Born charges, with the response to a field in r²SCAN", "program": "dft", "known_error": "In our tests of r²SCAN on 200 measured infrared and Raman lines of 41 crystals, half of the frequencies were within 1.6% and nine in ten within 7%, soft ones worst, but no intensity was compared with a measurement."}, "notes": ["By symmetry, the optical modes are 2A1, seen in Raman spectra alone; and 3B2 + 5E, seen in both Raman and infrared spectra.", "Only a few kinds of bond are examined in naming a mode's motion, so it may also stretch others.", "The lines are at their harmonic, transverse frequencies. Stability away from Γ wasn't calculated. Intensities are areas, averaged over directions and for a mole of the formula as it's written. A relative one has the largest as 100, and is null where symmetry forbids the line. Brackets give the direction of the field that is absorbed. Only the main shares of the kinetic energy are given."], "caution": "Some of these results are doubtful; see the notes after them.", "values": {"infrared_active_lines": 8, "strongest_line_cm-1": null}, "structure": {"cell": {"a": 4.19, "c": 17.892}, "sites": [["In", "4e", 0, 0, 0.3373], ["Ga", "2a", 0, 0, 0], ["As", "2c", 0, 0.5, 0.25], ["As", "4f", 0, 0.5, 0.5748]], "relaxed_in": "r²SCAN+rVV10", "starting_structure": "a calculated one from the Materials Project"}, "ground_state": {"method": "r²SCAN+rVV10", "program": "dft", "energy_above_hull_meV_per_atom": 21, "magnetic_order": "none"}, "notes_on_the_results": {"notes": ["In r²SCAN+rVV10 the least direct gap is only 0.25 eV, under our limit of 0.3 eV, below which the response to a field may not be converged. So the spectrum's numbers are only as calculated, and none but the number of lines counts as a value.", "The Born charges, as means over directions and each element's atoms, are 2.52 for In, 2.34 for Ga and −2.46 for As.", "The highest longitudinal wave lies at 258 cm⁻¹.", "The remaining notes are on the crystal's structure and ground state.", "In r²SCAN+rVV10, a gap as narrow as this crystal's is often half the real one, or less."]}, "run_times": {"this_property": ["r²SCAN+rVV10 finite-difference Γ-point phonons with their ground state (6 atoms, 243 k-points): 44 s on 16 vCPUs (AMD EPYC).", "r²SCAN DFPT permittivity and Born charges with their ground state (6 atoms, 243 k-points, 1,125-point k-mesh for the density and further k-points of its own for the field's response): 41 s on 16 vCPUs (AMD EPYC).", "Together these used 23 vCPU-minutes."]}}